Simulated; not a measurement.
{"material": "Zn on O-terminated diamond(111)", "family": "contacts to diamond", "design": {"semiconductor": "diamond", "face": "(111)", "contact": "Zn", "termination": "O"}, "name": "Zn on O-terminated diamond(111)", "semiconductor": "diamond", "semiconductor_face": "(111)", "contact": "Zn", "contact_structure": "hcp", "contact_space_group": "P6_3/mmc", "spin": "none, so any magnetic order is left out", "terminating_element": "O", "segregated_element": null, "method": "Periodic cells of alternating semiconductor and contact, each with two interfaces and its own orientation of the contact, which takes the strain. The learned potential PET-MAD chose each cell's endings and arrangement. Our DFT code then relaxed all but the semiconductor's middle in r²SCAN (PAW, 480 eV). A barrier joins r²SCAN's Fermi level to the bulk's HSE06 band edges through the electrostatic potential in that middle, with spin–orbit coupling in the valence edge. It and the interface energy are means of the cell's two interfaces. The interface energy is against the bulk semiconductor and the strained contact, whose strain energy is the learned potential's, at the chemical potentials given, which are in the middle of any range that is left free, and against the pure element for any added atoms. That with no reservoir has each cell at the potentials that favour it least, of those that the two crystals allow. A relaxation has settled once its forces are under 0.12 eV/Å and the next step promises under 0.03 eV, or once they are under 0.35 eV/Å and two steps have gained under 0.03 eV.", "check_against_measurements": {"summary": "This method failed its comparison with measurements on such contacts. Against published hole barriers of 38 contacts on bare or terminated diamond, it was 0.62 eV off (root mean square), and 0.31 eV too high on average. The difference between two contacts or terminations was 0.66 eV off, which ties with the 0.67 eV of predicting none. Compounds and interface energies are unchecked. That comparison came before terminated faces were made to keep their order, and a rerun of most of those cases was no better. The calculated gap is 5.30 eV, against a measured 5.47 (as quoted by Baumann and Nemanich, Journal of Applied Physics 83, 2072, 1998). So these values are this method's, and aren't known to be a real contact's.", "properties": {}}, "notes": ["with one cell, the barrier is that of the arrangement found, and another search could give a different one", "the interface energy includes the added atoms' binding, against their own gas or crystal, so it can be negative", "every interface is clean and at 0 K; the search lets the outer 3 to 4 Å of each crystal mix, which for a reactive metal can take up most or all of the contact, as that may be only 11 Å thick", "the search is short and can miss the lowest arrangement, and the barriers have no image lowering or band bending", "the k-mesh is shifted to leave out the zone's centre, so states at a band's very edge aren't sampled; a negative barrier means that the Fermi level lies in the band, and its size is rough", "VASP supplied the band edges' small steps from the k-mesh to the true extrema, and the spin–orbit shift", "each face has one terminating atom for each of its outer atoms, and the search favoured arrangements that keep that layer on it under the contact"], "caution": "Some of these results are doubtful; see the notes after them.", "electron_barrier_eV": 4.17, "hole_barrier_eV": 1.13, "hse06_band_gap_eV": 5.3, "interface_energy_J_per_m2": -2.66, "interface_energy_with_no_reservoir_J_per_m2": -2.66, "values_are": "means over the cells", "cells_without_a_result": 0, "barrier_standard_error_eV": 0.52, "barrier_standard_error_is": "from the 0.52 eV by which such a contact's cells usually scatter", "chemical_potentials_against_the_elements_eV": {"C": 0.0, "Zn": 0.0}, "cells": [{"contact_face": "(0001)", "contact_strains_percent": [-4.2, -4.2], "area_angstrom2": 38.4, "formula": "C154O14Zn38", "electron_barrier_eV": 4.17, "hole_barrier_eV": 1.13, "interface_energy_J_per_m2": -2.66, "k_mesh": [6, 6, 1], "largest_force_eV_per_angstrom": 0.306, "relaxation_settled": true, "thickest_mixed_layer_angstrom": 0.0, "contact_atoms": 38, "contact_atoms_over_3.6_angstrom_from_the_semiconductors": 28, "structure_from_the_learned_potential": {"lattice_angstrom": [[-1.259, 6.541, 0.0], [-5.035, -4.361, 0.0], [-1.717, -5.365, 38.922]], "species": ["Zn", "Zn", "Zn", "Zn", "Zn", "Zn", "Zn", "Zn", "Zn", "Zn", "Zn", "Zn", "O", "O", "O", "O", "O", "O", "O", "C", "C", "C", "C", "C", "C", "C", "C", "C", "C", "C", "C", "C", "C", "C", "C", "C", "C", "C", "C", "C", "C", "C", "C", "C", "C", "C", "C", "C", "C", "C", "C", "C", "C", "C", "C", "C", "C", "C", "C", "C", "C", "C", "C", "C", "C", "C", "C", "C", "C", "C", "C", "C", "C", "C", "C", "C", "C", "C", "C", "C", "C", "C", "C", "C", "C", "C", "C", "C", "C", "C", "C", "C", "C", "C", "C", "C", "C", "C", "C", "C", "C", "C", "C", "C", "C", "C", "C", "C", "C", "C", "C", "C", "C", "C", "C", "C", "C", "C", "C", "C", "C", "C", "C", "C", "C", "C", "C", "C", "C", "C", "C", "C", "C", "C", "C", "C", "C", "C", "C", "C", "C", "C", "C", "C", "C", "C", "C", "C", "C", "C", "C", "C", "C", "C", "C", "C", "C", "C", "C", "C", "C", "C", "C", "C", "C", "C", "C", "C", "C", "C", "C", "C", "C", "O", "O", "O", "O", "O", "O", "O", "Zn", "Zn", "Zn", "Zn", "Zn", "Zn", "Zn", "Zn", "Zn", "Zn", "Zn", "Zn", "Zn", "Zn", "Zn", "Zn", "Zn", "Zn", "Zn", "Zn", "Zn", "Zn", "Zn", "Zn", "Zn", "Zn"], "cartesian_positions_angstrom": [[-1.999, 1.578, -15.466], [-1.646, 4.05, -15.492], [-3.977, 3.12, -15.576], [-5.056, -4.355, -15.357], [-2.351, -0.928, -15.298], [-4.683, -1.868, -15.33], [-4.342, 0.63, -15.271], [-2.511, 2.906, -13.152], [-4.984, 2.942, -13.152], [-1.316, 0.739, -13.142], [-1.239, 5.023, -13.144], [-3.779, -0.73, -13.1], [-2.611, 4.404, -11.934], [-1.166, 2.243, -11.934], [-3.76, 2.07, -11.935], [0.005, -0.004, -11.903], [-3.773, -2.195, -11.901], [-5.041, -0.001, -11.894], [-2.51, 0.004, -11.895], [-2.526, 4.361, -10.552], [-1.245, 2.188, -10.554], [-3.77, 2.173, -10.554], [-3.772, -2.181, -10.533], [-5.034, 0.002, -10.529], [-2.512, 0.001, -10.53], [0.005, -0.002, -10.514], [-2.512, 2.904, -10.031], [-1.253, 0.73, -10.011], [-1.261, 5.085, -10.011], [-5.03, 2.906, -10.011], [-5.03, -1.452, -10.0], [-3.772, 0.727, -10.002], [-2.516, -1.454, -10.0], [-2.517, 2.903, -8.484], [-1.259, 0.729, -8.473], [-1.265, 5.085, -8.472], [-3.774, 0.726, -8.473], [-5.035, -1.454, -8.47], [-5.031, 2.905, -8.472], [-2.52, -1.457, -8.471], [-1.262, 3.631, -7.958], [-2.517, 1.454, -7.955], [-3.772, 3.63, -7.958], [-5.035, -2.908, -7.959], [-1.264, -0.727, -7.957], [-3.776, -0.727, -7.952], [-5.035, 1.45, -7.96], [-1.266, -0.722, -6.419], [-2.515, 1.455, -6.416], [-5.039, -2.907, -6.42], [-1.26, 3.638, -6.419], [-3.785, -0.728, -6.418], [-3.78, 3.633, -6.418], [-5.042, 1.458, -6.422], [-1.26, 2.186, -5.902], [-2.52, 4.364, -5.908], [-0.005, 0.0, -5.904], [-5.037, 0.006, -5.905], [-3.779, 2.177, -5.908], [-3.78, -2.18, -5.901], [-2.526, -0.001, -5.907], [-1.258, 2.18, -4.364], [-2.521, 4.364, -4.368], [-5.037, 0.002, -4.364], [-5.036, -4.36, -4.366], [-3.776, -2.182, -4.363], [-3.771, 2.18, -4.368], [-2.518, 0.002, -4.367], [-5.035, -1.455, -3.853], [-1.262, 5.089, -3.851], [-3.776, 0.729, -3.85], [-5.032, 2.904, -3.854], [-1.259, 0.727, -3.852], [-2.515, 2.911, -3.851], [-2.52, -1.452, -3.852], [-5.036, -1.454, -2.313], [-1.259, 5.088, -2.313], [-3.777, 0.727, -2.313], [-5.036, 2.907, -2.313], [-1.259, 0.727, -2.313], [-2.518, 2.907, -2.313], [-2.518, -1.454, -2.313], [-3.777, -0.727, -1.799], [-5.036, 1.454, -1.799], [-2.518, 1.454, -1.799], [-3.777, 3.634, -1.799], [-5.036, -2.907, -1.799], [-1.259, 3.634, -1.799], [-1.259, -0.727, -1.799], [-3.777, -0.727, -0.257], [-5.036, 1.454, -0.257], [-2.518, 1.454, -0.257], [-3.777, 3.634, -0.257], [-5.036, -2.907, -0.257], [-1.259, 3.634, -0.257], [-1.259, -0.727, -0.257], [-2.518, 0.0, 0.257], [-3.777, 2.18, 0.257], [-1.259, 2.18, 0.257], [-2.518, 4.361, 0.257], [-3.777, -2.18, 0.257], [-5.036, 0.0, 0.257], [-1.259, 6.541, 0.257], [-2.518, 0.0, 1.799], [-3.777, 2.18, 1.799], [-1.259, 2.18, 1.799], [-2.518, 4.361, 1.799], [-3.777, -2.18, 1.799], [-5.036, 0.0, 1.799], [-1.259, 6.541, 1.799], [-1.259, 0.727, 2.313], [-2.518, 2.907, 2.313], [-5.036, -1.454, 2.313], [-1.259, 5.088, 2.313], [-2.518, -1.454, 2.313], [-3.777, 0.727, 2.313], [-5.036, 2.907, 2.313], [-1.265, 0.732, 3.852], [-2.515, 2.908, 3.853], [-5.034, -1.457, 3.852], [-1.261, 5.084, 3.852], [-2.514, -1.455, 3.851], [-3.781, 0.724, 3.854], [-5.037, 2.909, 3.848], [-3.773, -0.73, 4.367], [-5.036, -2.912, 4.368], [-2.524, 1.456, 4.364], [-1.258, -0.722, 4.366], [-3.777, 3.632, 4.364], [-5.039, 1.456, 4.365], [-1.256, 3.632, 4.369], [-3.772, -0.734, 5.905], [-5.036, -2.913, 5.908], [-1.26, -0.731, 5.904], [-2.522, 1.455, 5.902], [-1.254, 3.632, 5.905], [-5.038, 1.452, 5.905], [-3.776, 3.636, 5.905], [-5.038, -4.366, 6.421], [-1.26, 2.179, 6.417], [-2.512, 4.358, 6.419], [-5.03, -0.003, 6.417], [-3.78, 2.182, 6.418], [-3.779, -2.186, 6.423], [-2.517, 0.002, 6.417], [-1.262, 2.179, 7.957], [-2.521, 0.001, 7.955], [-5.032, -0.003, 7.956], [-5.039, -4.37, 7.96], [-2.521, 4.354, 7.958], [-3.779, -2.183, 7.961], [-3.785, 2.183, 7.957], [-5.039, -1.459, 8.478], [-2.519, -1.453, 8.472], [-1.26, 0.724, 8.47], [-3.777, 0.73, 8.474], [-2.525, 2.901, 8.478], [-1.257, 5.08, 8.478], [-5.044, 2.905, 8.484], [-1.264, 0.722, 10.001], [-3.779, 0.722, 10.004], [-2.52, -1.458, 10.002], [-5.034, -1.456, 10.017], [-2.529, 2.903, 10.016], [-1.261, 5.079, 10.016], [-5.032, 2.901, 10.033], [-1.265, 3.625, 10.518], [-2.521, 1.45, 10.538], [-3.775, -0.731, 10.537], [-1.261, -0.734, 10.529], [-5.043, -2.919, 10.548], [-5.03, 1.443, 10.552], [-3.782, 3.643, 10.562], [-2.532, 1.462, 11.906], [-3.779, -0.742, 11.902], [-1.247, -0.736, 11.894], [-1.259, 3.625, 11.909], [-5.12, -2.968, 11.93], [-4.936, 1.397, 11.934], [-3.787, 3.742, 11.945], [-2.512, -0.008, 13.096], [-4.975, -1.476, 13.147], [-2.565, 2.863, 13.16], [-1.274, 5.145, 13.147], [-5.036, 2.9, 13.154], [-3.93, 0.213, 15.289], [-1.595, 1.15, 15.295], [-1.936, -1.347, 15.28], [-1.226, 3.638, 15.37], [-4.281, -2.292, 15.488], [-5.89, 1.775, 15.495], [-3.561, 2.707, 15.603], [-3.387, -1.144, 17.757], [-1.039, -0.218, 17.792], [-3.022, 1.335, 18.068], [-5.006, 2.907, 18.079], [-0.674, 2.293, 18.25], [-2.682, 3.872, 18.346], [-5.376, 0.421, 18.296], [-3.878, 0.063, 20.694], [-1.536, 0.968, 20.554], [-3.545, 2.55, 20.693], [-4.252, -2.428, 20.871], [-1.201, 3.504, 20.864], [-1.919, -1.479, 21.12], [-5.872, 1.628, 21.177]]}, "structure_relaxed_in_r2scan": {"lattice_angstrom": [[-1.259, 6.541, 0.0], [-5.035, -4.361, 0.0], [-1.847, -5.706, 39.028]], "species": ["Zn", "Zn", "Zn", "Zn", "Zn", "Zn", "Zn", "Zn", "Zn", "Zn", "Zn", "Zn", "O", "O", "O", "O", "O", "O", "O", "C", "C", "C", "C", "C", "C", "C", "C", "C", "C", "C", "C", "C", "C", "C", "C", "C", "C", "C", "C", "C", "C", "C", "C", "C", "C", "C", "C", "C", "C", "C", "C", "C", "C", "C", "C", "C", "C", "C", "C", "C", "C", "C", "C", "C", "C", "C", "C", "C", "C", "C", "C", "C", "C", "C", "C", "C", "C", "C", "C", "C", "C", "C", "C", "C", "C", "C", "C", "C", "C", "C", "C", "C", "C", "C", "C", "C", "C", "C", "C", "C", "C", "C", "C", "C", "C", "C", "C", "C", "C", "C", "C", "C", "C", "C", "C", "C", "C", "C", "C", "C", "C", "C", "C", "C", "C", "C", "C", "C", "C", "C", "C", "C", "C", "C", "C", "C", "C", "C", "C", "C", "C", "C", "C", "C", "C", "C", "C", "C", "C", "C", "C", "C", "C", "C", "C", "C", "C", "C", "C", "C", "C", "C", "C", "C", "C", "C", "C", "C", "C", "C", "C", "C", "C", "O", "O", "O", "O", "O", "O", "O", "Zn", "Zn", "Zn", "Zn", "Zn", "Zn", "Zn", "Zn", "Zn", "Zn", "Zn", "Zn", "Zn", "Zn", "Zn", "Zn", "Zn", "Zn", "Zn", "Zn", "Zn", "Zn", "Zn", "Zn", "Zn", "Zn"], "cartesian_positions_angstrom": [[-1.987, 1.616, -15.512], [-1.63, 4.083, -15.539], [-3.97, 3.137, -15.492], [-5.051, -4.333, -15.268], [-2.347, -0.885, -15.464], [-4.66, -1.843, -15.523], [-4.348, 0.64, -15.328], [-2.527, 2.897, -13.184], [-4.99, 2.918, -13.166], [-1.312, 0.721, -13.17], [-1.236, 5.014, -13.176], [-3.777, -0.744, -13.158], [-2.61, 4.387, -11.942], [-1.177, 2.222, -11.95], [-3.761, 2.07, -11.941], [0.002, -0.019, -11.9], [-3.774, -2.208, -11.913], [-5.036, -0.008, -11.914], [-2.517, -0.004, -11.911], [-2.514, 4.33, -10.576], [-1.238, 2.16, -10.577], [-3.759, 2.145, -10.574], [-3.756, -2.209, -10.552], [-5.026, -0.023, -10.555], [-2.505, -0.023, -10.551], [0.014, -0.024, -10.524], [-2.517, 2.891, -10.04], [-1.258, 0.72, -10.023], [-1.269, 5.072, -10.021], [-5.027, 2.893, -10.021], [-5.032, -1.463, -10.018], [-3.779, 0.718, -10.008], [-2.513, -1.462, -10.009], [-2.52, 2.906, -8.495], [-1.261, 0.725, -8.487], [-1.267, 5.077, -8.485], [-3.774, 0.719, -8.476], [-5.038, -1.462, -8.484], [-5.039, 2.896, -8.487], [-2.52, -1.458, -8.476], [-1.262, 3.628, -7.963], [-2.516, 1.456, -7.969], [-3.785, 3.626, -7.968], [-5.038, -2.912, -7.965], [-1.261, -0.726, -7.964], [-3.783, -0.732, -7.958], [-5.042, 1.444, -7.969], [-1.26, -0.73, -6.424], [-2.516, 1.447, -6.428], [-5.034, -2.913, -6.424], [-1.259, 3.63, -6.421], [-3.778, -0.725, -6.419], [-3.775, 3.628, -6.426], [-5.034, 1.449, -6.429], [-1.259, 2.175, -5.909], [-2.519, 4.358, -5.909], [0.001, -0.007, -5.908], [-5.038, -0.0, -5.906], [-3.774, 2.174, -5.912], [-3.774, -2.182, -5.915], [-2.516, -0.004, -5.906], [-1.249, 2.176, -4.366], [-2.509, 4.354, -4.368], [-5.028, -0.006, -4.367], [-5.025, -4.363, -4.366], [-3.768, -2.186, -4.373], [-3.766, 2.174, -4.37], [-2.51, -0.007, -4.366], [-5.024, -1.459, -3.854], [-1.251, 5.083, -3.856], [-3.768, 0.72, -3.855], [-5.022, 2.902, -3.854], [-1.252, 0.721, -3.854], [-2.51, 2.902, -3.854], [-2.509, -1.461, -3.855], [-5.036, -1.454, -2.313], [-1.259, 5.088, -2.313], [-3.777, 0.727, -2.313], [-5.036, 2.907, -2.313], [-1.259, 0.727, -2.313], [-2.518, 2.907, -2.313], [-2.518, -1.454, -2.313], [-3.777, -0.727, -1.799], [-5.036, 1.454, -1.799], [-2.518, 1.454, -1.799], [-3.777, 3.634, -1.799], [-5.036, -2.907, -1.799], [-1.259, 3.634, -1.799], [-1.259, -0.727, -1.799], [-3.777, -0.727, -0.257], [-5.036, 1.454, -0.257], [-2.518, 1.454, -0.257], [-3.777, 3.634, -0.257], [-5.036, -2.907, -0.257], [-1.259, 3.634, -0.257], [-1.259, -0.727, -0.257], [-2.518, 0.0, 0.257], [-3.777, 2.18, 0.257], [-1.259, 2.18, 0.257], [-2.518, 4.361, 0.257], [-3.777, -2.18, 0.257], [-5.036, 0.0, 0.257], [-1.259, 6.541, 0.257], [-2.518, 0.0, 1.799], [-3.777, 2.18, 1.799], [-1.259, 2.18, 1.799], [-2.518, 4.361, 1.799], [-3.777, -2.18, 1.799], [-5.036, 0.0, 1.799], [-1.259, 6.541, 1.799], [-1.259, 0.727, 2.313], [-2.518, 2.907, 2.313], [-5.036, -1.454, 2.313], [-1.259, 5.088, 2.313], [-2.518, -1.454, 2.313], [-3.777, 0.727, 2.313], [-5.036, 2.907, 2.313], [-1.265, 0.735, 3.855], [-2.523, 2.916, 3.855], [-5.035, -1.452, 3.854], [-1.266, 5.09, 3.855], [-2.52, -1.449, 3.855], [-3.781, 0.73, 3.854], [-5.037, 2.91, 3.855], [-3.779, -0.723, 4.368], [-5.037, -2.905, 4.366], [-2.524, 1.461, 4.366], [-1.262, -0.718, 4.366], [-3.781, 3.64, 4.369], [-5.041, 1.456, 4.363], [-1.258, 3.636, 4.365], [-3.777, -0.726, 5.909], [-5.033, -2.913, 5.907], [-1.26, -0.724, 5.906], [-2.515, 1.455, 5.907], [-1.257, 3.636, 5.908], [-5.032, 1.452, 5.905], [-3.776, 3.637, 5.909], [-5.032, -4.365, 6.424], [-1.254, 2.181, 6.422], [-2.516, 4.365, 6.422], [-5.033, 0.001, 6.429], [-3.774, 2.183, 6.421], [-3.777, -2.181, 6.425], [-2.518, 0.002, 6.422], [-1.255, 2.177, 7.963], [-2.513, 0.001, 7.962], [-5.032, -0.0, 7.969], [-5.026, -4.361, 7.966], [-2.513, 4.357, 7.964], [-3.774, -2.18, 7.968], [-3.777, 2.177, 7.962], [-5.033, -1.454, 8.484], [-2.513, -1.451, 8.482], [-1.253, 0.728, 8.483], [-3.773, 0.728, 8.486], [-2.519, 2.904, 8.48], [-1.256, 5.092, 8.485], [-5.03, 2.911, 8.496], [-1.25, 0.73, 10.015], [-3.768, 0.724, 10.018], [-2.511, -1.45, 10.016], [-5.035, -1.456, 10.022], [-2.519, 2.908, 10.015], [-1.259, 5.088, 10.02], [-5.031, 2.909, 10.043], [-1.271, 3.646, 10.526], [-2.525, 1.472, 10.553], [-3.789, -0.714, 10.558], [-1.268, -0.704, 10.559], [-5.047, -2.894, 10.579], [-5.04, 1.464, 10.565], [-3.785, 3.658, 10.572], [-2.512, 1.47, 11.911], [-3.779, -0.729, 11.921], [-1.255, -0.714, 11.914], [-1.256, 3.642, 11.899], [-5.113, -2.961, 11.949], [-4.944, 1.419, 11.931], [-3.786, 3.728, 11.942], [-2.514, 0.011, 13.169], [-4.993, -1.463, 13.166], [-2.55, 2.875, 13.176], [-1.28, 5.16, 13.163], [-5.022, 2.912, 13.19], [-3.928, 0.25, 15.666], [-1.597, 1.206, 15.364], [-1.91, -1.272, 15.405], [-1.196, 3.699, 15.261], [-4.278, -2.24, 15.541], [-5.868, 1.808, 15.503], [-3.547, 2.768, 15.519], [-3.242, -1.084, 17.906], [-0.862, -0.176, 17.839], [-2.798, 1.465, 17.814], [-4.849, 2.961, 17.833], [-0.475, 2.314, 18.638], [-2.51, 3.933, 18.512], [-5.175, 0.503, 18.537], [-4.043, -0.122, 21.249], [-1.764, 0.678, 20.408], [-3.849, 2.276, 20.293], [-4.486, -2.702, 21.151], [-1.462, 3.152, 21.128], [-2.164, -1.788, 21.093], [-6.127, 1.352, 21.237]]}}], "notes_on_the_results": {"notes": ["in cell 1 the thin contact has sheared, changed its structure or lost its order, as most atoms in its middle have left its crystal's sites, and the interface energy includes what that gained", "the learned potential has this contact's own cell up to 12% from r²SCAN's, so its choice of cells, and the strain energy that the interface energy rests on, are less sure"]}, "run_times": ["structure search with the learned potential PET-MAD, 2 runs (101 to 206 atoms): 1,059 to 1,464 s each on 16 vCPUs (AMD EPYC).", "r²SCAN relaxation in our DFT code (206 atoms): 682 s on 16 vCPUs (Intel Xeon).", "r²SCAN single point in our DFT code (206 atoms): 955 s on 16 vCPUs (AMD EPYC)."]}